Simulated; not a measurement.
{"material": "bilayer VOCl", "family": "bilayers of layered halides, oxides and other crystals", "design": {"layer": "VOCl"}, "method": "The DFT code. r²SCAN+rVV10 with PAW at 500 eV (700 eV for the lattice) and 0.1 eV of Gaussian smearing, on two layers in about 14 Å or more of vacuum. The lattice and atoms are relaxed, and again with the layers pressed up to 1.2 Å closer, and the lower minimum is kept. Then one layer is moved in steps of 0.1 to 0.25 Å, and the planes of atoms are nudged. Band gaps are found on a k-mesh, where any spin–orbit shift is r²SCAN's, and any shift to HSE06 is interpolated from a mesh that may be coarser.", "check_against_measurements": {"summary": "The gap was compared with those of 43 bulk crystals (Crystallography Open Database), 36 of them with halogens outermost. On the 40 that gave a value it was 0.02 Å too wide on average, and 0.11 Å off in a change between two of them, against 1.0 Å for predicting none. Only three had gaps under 2 Å, which came out about 0.16 Å too narrow, and without them the error is 0.09 Å against 0.46. All but one had at most 8 atoms in a layer's cell, as only half of the list does. The comparison leaves out hydroxides, which are unchecked, and five layers with pnictogens outermost that had been compared earlier, one of which was 1.1 Å wider than its bulk crystal. The stiffnesses were compared with 13 crystals' each, nearly all from a bulk crystal's elastic constants or vibrations, which needn't be a bilayer's. A change in the shear stiffness was off by a factor of 2.3, against 2.7 for predicting none, and one in the normal stiffness by a factor of 2.6, which is no better than predicting none. Without that same pnictogen the factors are 1.5 and 1.9. The work of separation is unchecked.", "properties": {"gap between the layers": {"bar": "met", "least_change_taken_as_resolved": "0.35 Å"}}, "failed": {"normal stiffness": "an error in a change of 0.96 in the logarithm, against a bar of 0.25 and 0.88 for predicting no change"}}, "no_result": "The stack is not at a minimum: its energy falls as some of its planes move.", "run_times": ["r²SCAN+rVV10 single points (6 atoms): 10 s on 4 vCPUs (AMD EPYC).", "r²SCAN+rVV10 single points (6 atoms): 10 s on 16 vCPUs (AMD EPYC).", "r²SCAN+rVV10 relaxation of the lattice in the DFT code, 2 runs (12 atoms): 188 to 247 s each on 16 vCPUs (AMD EPYC, Intel Xeon).", "r²SCAN+rVV10 relaxation, 3 runs (6 to 12 atoms): 33 to 76 s each on 16 vCPUs (Intel Xeon).", "r²SCAN+rVV10 single points, 41 runs (12 atoms): 28 to 349 s each on 16 vCPUs (AMD EPYC, Intel Xeon)."]}